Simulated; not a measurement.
{"formula": "SrCaMn(PO4)2", "space_group": "P-1", "property": "band gap and magnetic moments under pressure", "method": {"name": "r²SCAN+U (U = 1.7 eV on Mn), from cells of slightly less and more volume with the shape and atoms relaxed, at 0 K", "program": "dft", "known_error": "In our tests of r²SCAN on nine mostly stiff crystals without moments, the gap's dE/d ln V was on average 1.0 eV from the measured one and its dE/dP 7 meV per GPa, though a soft crystal's error per GPa can be many times that, and those tests say nothing of a magnet's slopes."}, "notes": ["The remaining notes are on the crystal's structure and ground state.", "In our tests on oxides of divalent Mn or Ni, the gap in r²SCAN with a U was mostly too narrow, by up to 1.8 eV.", "r²SCAN+U can choose the wrong magnetic order, or give one to a crystal that really has none."], "values": {"gap_slope_with_pressure_meV_per_GPa": 19.6, "gap_slope_with_log_volume_eV": -1.52, "least_direct_gap_slope_with_log_volume_eV": -1.52, "log_moment_slope_with_log_volume": 0.04, "hydrostatic_bulk_modulus_GPa": 77.4}, "structure": {"cell": {"a": 5.67, "b": 6.88, "c": 9.527, "alpha": 108.96, "beta": 101.29, "gamma": 98.74}, "sites": [["Sr", "2i", 0.2342, 0.1936, 0.4392], ["Ca", "2i", 0.4863, 0.5765, 0.8349], ["Mn", "2i", 0.1326, 0.8369, 0.0598], ["P", "2i", 0.1192, 0.5881, 0.2851], ["P", "2i", 0.3356, 0.0344, 0.7984], ["O", "2i", 0.0838, 0.427, 0.1194], ["O", "2i", 0.1096, 0.4545, 0.6574], ["O", "2i", 0.1222, 0.9639, 0.8654], ["O", "2i", 0.1682, 0.8094, 0.2779], ["O", "2i", 0.2358, 0.0049, 0.6312], ["O", "2i", 0.3517, 0.5542, 0.3815], ["O", "2i", 0.4653, 0.096, 0.1857], ["O", "2i", 0.4694, 0.2679, 0.9025]], "relaxed_in": "r²SCAN+U (U = 1.7 eV on Mn)", "starting_structure": "a calculated one from the Materials Project"}, "ground_state": {"method": "r²SCAN+U", "program": "dft", "energy_above_hull_meV_per_atom": 16, "band_gap_eV": 4.51, "magnetic_order": "antiferromagnetic"}, "notes_on_the_results": {"notes": ["With 2% less and more volume (steps of 0.02 in ln V), and the shape and atoms relaxed, in the same magnetic order, the pressure changes by +1.62 and −1.48 GPa, which is a bulk modulus of 77.4 GPa. Each 1% of volume changes a by 0.44%, b by 0.28% and c by 0.39%, and the angles too.", "The r²SCAN+U gap changes by +29 meV when squeezed and by −32 meV when stretched, so dE/d ln V is −1.52 eV and dE/dP is 19.6 meV per GPa.", "The gap stays direct, so the least direct gap has nearly the same slope.", "The integral of the spin density's size, which is 0.38 μB per atom, changes by −0.08% when squeezed and by +0.07% when stretched, so d ln m/d ln V is 0.04."]}, "run_times": {"this_property": ["r²SCAN+U relaxation in a fixed cell, 9 runs (52 atoms, 72 k-points, spin-polarised): from 1.9 min (4 steps) to 3.1 min (6 steps) on 16 vCPUs (AMD EPYC), summing to 23 min.", "r²SCAN+U single point with band energies, 3 runs (52 atoms, 72 k-points, bands at 44 k-points, spin-polarised): 84 s to 1.7 min each on 16 vCPUs (AMD EPYC), summing to 4.6 min.", "Together these used 7.3 vCPU-hours."]}}